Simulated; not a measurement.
{"formula": "SrRh2Bi2", "space_group": "P2_1/m", "property": "plasma frequency and Fermi velocity", "method": {"name": "r²SCAN", "program": "The DFT code and BoltzTraP2 26.3.1", "known_error": "In our tests on 28 metals, its plasma frequencies missed the measured ones by 13% in the median and were mostly too high, most of all in the magnets Fe and FeSn, at 1.7 and 2.6 times the measured."}, "notes": ["BoltzTraP2 interpolated the bands from 646 irreducible k-points. The sums over the Fermi surface are at 300 K, without spin–orbit coupling. The plasma frequency is Drude's, unscreened. All electrons are taken to have one mean free path λ, which isn't calculated. Correlations that make electrons heavier are left out."], "caution": "The crystal's structure or ground state is in some doubt; see the notes after the results.", "values": {"plasma_frequency_eV": 3.5, "rms_fermi_velocity_1e5_m_per_s": 4.39, "resistivity_times_mean_free_path_1e-16_ohm_m2": 18.9, "lowest_plasma_frequency_eV": 2.13, "highest_plasma_frequency_eV": 4.34, "resistivity_times_mean_free_path_along_best_axis_1e-16_ohm_m2": 12.8, "resistivity_times_mean_free_path_along_worst_axis_1e-16_ohm_m2": 45.6}, "structure": {"cell": {"a": 4.863, "b": 4.756, "c": 10.468, "beta": 92.34}, "sites": [["Sr", "2e", 0.2378, 0.25, 0.2436], ["Rh", "2e", 0.2644, 0.25, 0.6254], ["Rh", "2e", 0.8109, 0.25, 0.004], ["Bi", "2e", 0.2899, 0.25, 0.8824], ["Bi", "2e", 0.7528, 0.25, 0.5027]], "relaxed_in": "r²SCAN", "starting_structure": "a calculated one from the Alexandria database"}, "ground_state": {"method": "r²SCAN", "program": "dft", "energy_above_hull_meV_per_atom": 11, "magnetic_order": "none"}, "notes_on_the_results": {"notes": ["The plasma frequency is 4.34 eV along b, 3.65 along a and 2.13 normal to the ab plane, with a root mean square of 3.50. On their own k-mesh, these sums have 0.59 states per eV and atom at the Fermi level.", "The resistivity times λ is 12.8 × 10⁻¹⁶ Ω m² along b, 17.0 along a and 45.6 along c, with a harmonic mean of 18.9.", "The remaining notes are on the crystal's structure and ground state.", "Learned potentials relaxed some other structures of this formula and put them higher, and DFT didn't calculate them, so one may still be lower."]}, "run_times": {"this_property": ["r²SCAN single point with band energies, 5 runs (10 atoms, 196 k-points): from 13 s (bands at 88 k-points) to 24 s (bands at 320 k-points) on 16 vCPUs (AMD EPYC), summing to 94 s.", "BoltzTraP2, band interpolation and Boltzmann transport, 3 runs (10 atoms, 8 bands): from 3 s (88 irreducible k-points) to 5 s (646 irreducible k-points) on 4 vCPUs (AMD EPYC), summing to 11 s.", "Together these used 26 vCPU-minutes."]}}